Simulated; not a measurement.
{"series": "Mo(CH3C(CH2)(CH3)N)*, on the clean faces of conductors", "what_changes": "the face", "about": "These values are gathered from the members' own records, and the series may have further members that aren't given here. A pair of members is compared in the methods that have both. The methods disagree on it if two put it in opposite orders, each by more than any stated margin, and it's otherwise too close to tell if one is within that margin. Signs are counted likewise. A percentage is null where the mean size is within the margin. Agreement between methods doesn't show that they're right.", "quantities": [{"quantity": "the energy of Mo(solid) + 4 CH4(g) + NH3(g) → Mo(CH3C(CH2)(CH3)N)* + 5.5 H2(g), in eV", "methods_and_checks": ["Plane-wave PAW DFT. rev-vdW-DF2 made the structures and vibrations, from starts that learned potentials proposed, and r²SCAN+rVV10, optB88-vdW and RPBE are single points on those structures. optB88-vdW is close kin to rev-vdW-DF2, so their agreement shows little, and RPBE has no dispersion, so it binds large fragments too weakly. A star marks what is adsorbed. Each fragment is alone in its cell on a clean face, where a film that grows is crowded and rough. Energies are electronic, with no zero-point energy unless they say so. Against 9 binding energies of H, O and small molecules on Ru, Rh and Ir, derived from measurements, the mean absolute error was 0.33 eV (29% of the mean size) in rev-vdW-DF2, 0.49 (43%) in r²SCAN+rVV10, 0.33 (29%) in optB88-vdW and 0.29 (25%) in RPBE. In rev-vdW-DF2, all of them were too strong. RPBE's error is mostly that of NH₃ and two alkanes, which it binds too weakly or not at all. In rev-vdW-DF2, 7 differences between them of over 0.2 eV (0.61 on average) were 25% off, and 100% had the right sign. So rev-vdW-DF2 missed our pass mark (0.2 eV and 25%, with differences under 50% off and 85% right in sign). Trends between faces are barely tested. No measured case had a halogen, a precursor or a large ligand, or was on Mo or a compound. In all 26 whole reactions that were checked against tabulated enthalpies (of metal halides, carbonyls and RuO₄), all four methods put the way from the gaseous precursor to the film too far uphill, by a mean 1.6 to 1.9 eV a molecule (47% to 57% of the mean size). Their spread doesn't show this error, and how it's shared among the steps is unknown."], "members": [{"member": "Mo(110)", "rev-vdW-DF2": 2.41, "r²SCAN+rVV10": 2.7, "optB88-vdW": 2.34, "RPBE": 4.37}, {"member": "Mo(111)", "rev-vdW-DF2": 1.82, "r²SCAN+rVV10": 2.02, "optB88-vdW": 1.81, "RPBE": 3.67}, {"member": "Mo(321)", "rev-vdW-DF2": 1.55, "r²SCAN+rVV10": 1.82, "optB88-vdW": 1.55, "RPBE": 3.7}, {"member": "Mo₃Si(110)", "rev-vdW-DF2": 3.2, "r²SCAN+rVV10": 3.59, "optB88-vdW": 3.18, "RPBE": 5.03}, {"member": "Mo₅Si₃(110)", "rev-vdW-DF2": 3.25, "r²SCAN+rVV10": 3.66, "optB88-vdW": 3.15, "RPBE": 4.94}, {"member": "hexagonal MoSi₂(10-11)", "rev-vdW-DF2": 2.67, "r²SCAN+rVV10": 2.88, "optB88-vdW": 2.56, "RPBE": 4.19}, {"member": "tetragonal MoSi₂(110)", "rev-vdW-DF2": 3.7, "r²SCAN+rVV10": 4.2, "optB88-vdW": 3.6, "RPBE": 5.67}, {"member": "tetragonal MoSi₂(112)", "rev-vdW-DF2": 2.56, "r²SCAN+rVV10": 2.94, "optB88-vdW": 2.46, "RPBE": 3.83}, {"member": "β-Mo₂N(001)", "rev-vdW-DF2": 3.59, "r²SCAN+rVV10": 4.0, "optB88-vdW": 3.4, "RPBE": 5.52}], "agreement": {"margin": 0.05, "all methods but RPBE": {"on_each_member's_sign": {"agree": 9, "disagree": 0}, "on_each_pair's_order": {"agree": 34, "disagree": 1, "too_close_to_tell": 1}}, "all methods": {"on_each_member's_sign": {"agree": 9, "disagree": 0}, "on_each_pair's_order": {"agree": 31, "disagree": 4, "too_close_to_tell": 1}}, "r²SCAN+rVV10 against rev-vdW-DF2": {"on_each_member's_sign": {"agree": 9, "disagree": 0}, "on_each_pair's_order": {"agree": 34, "disagree": 1, "too_close_to_tell": 1}, "mean_difference": 0.34, "mean_absolute_difference_as_percent_of_the_mean_size": 12.4, "mean_absolute_difference_in_changes_between_members_as_percent_of_their_mean_size": 13.4}, "optB88-vdW against rev-vdW-DF2": {"on_each_member's_sign": {"agree": 9, "disagree": 0}, "on_each_pair's_order": {"agree": 35, "disagree": 0, "too_close_to_tell": 1}, "mean_difference": -0.0778, "mean_absolute_difference_as_percent_of_the_mean_size": 2.8, "mean_absolute_difference_in_changes_between_members_as_percent_of_their_mean_size": 7.7}, "RPBE against rev-vdW-DF2": {"on_each_member's_sign": {"agree": 9, "disagree": 0}, "on_each_pair's_order": {"agree": 32, "disagree": 2, "too_close_to_tell": 2}, "mean_difference": 1.8, "mean_absolute_difference_as_percent_of_the_mean_size": 65.3, "mean_absolute_difference_in_changes_between_members_as_percent_of_their_mean_size": 33.9}}}]}